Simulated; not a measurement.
{"material": "amorphous C₇₆Si₁₃H₁₁ at 2.265 g/cm³", "nominal_atomic_percent": {"C": 76.0, "H": 11.0, "Si": 13.0}, "how_its_cells_were_made": "Learned potentials (NEPs) cooled 6 melts of about 108 atoms (starting temperature 4000 K) at 35 to 140 K/ps, at the stated density. Of several coolings of each, the amorphous one of lowest energy was annealed by the learned potential PET-MAD. The amorphous ones were 5 from NEP89. VASP, in r²SCAN+rVV10 without spin, then relaxed each glass's atoms at 0 K. Springs hindered gas molecules from forming while it was hot. The density is an input. So fast a quench leaves far more dangling bonds than a real film has, and the composition may really crystallise or unmix.", "remarks": ["Some of these results are doubtful; see the notes after them."], "cell": "Number 1 of 5. One cell's values scatter about the glass's.", "atoms_in_the_cell": {"C": 82, "H": 12, "Si": 14}, "structure": {"method": "A learned potential's quench, last relaxed in r²SCAN+rVV10 by our DFT code.", "cubic_cell_side_angstrom": 10.064, "positions_angstrom": {"C": [[3.24, 2.4, 7.92], [2.06, 9.29, 2.54], [1.68, 9.07, 5.06], [6.27, 2.73, 3.39], [9.29, 3.06, 0.11], [9.35, 4.49, 3.47], [8.9, 0.94, 1.99], [2.4, 9.54, 4.02], [5.52, 9.44, 5.61], [5.87, 4.76, 1.83], [9.13, 2.22, 2.5], [2.56, 6.99, 1.34], [5.56, 5.51, 0.73], [4.89, 3.51, 9.42], [6.98, 7.45, 5.34], [10.04, 3.86, 7.9], [3.52, 2.75, 5.54], [0.66, 2.41, 7.89], [8.5, 5.55, 4.1], [9.64, 1.45, 8.33], [1.27, 1.82, 6.55], [9.15, 0.76, 0.59], [4.67, 0.3, 6.46], [2.48, 9.23, 0.14], [8.93, 5.58, 1.21], [5.92, 0.42, 9.15], [2.04, 2.68, 8.85], [9.28, 1.75, 9.72], [3.88, 4.91, 4.77], [8.08, 6.67, 3.29], [2.39, 8.56, 9.01], [4.61, 2.98, 8.05], [3.72, 1.2, 5.66], [7.15, 6.66, 7.54], [2.64, 3.02, 4.38], [5.98, 0.86, 0.27], [6.24, 8.34, 6.16], [9.4, 4.17, 9.29], [3.96, 9.52, 7.53], [2.12, 1.97, 0.08], [5.36, 1.7, 2.73], [1.25, 4.75, 7.79], [4.91, 4.09, 7.0], [4.71, 0.46, 3.45], [3.06, 4.29, 3.8], [7.53, 6.44, 6.11], [3.32, 0.68, 4.23], [6.9, 2.36, 4.58], [3.64, 6.9, 3.55], [2.22, 6.37, 0.14], [9.26, 4.5, 2.01], [8.25, 2.56, 5.08], [2.95, 6.25, 2.49], [6.31, 7.9, 7.47], [4.34, 8.67, 1.5], [2.12, 2.74, 1.27], [2.62, 1.84, 3.61], [2.72, 4.85, 2.56], [2.11, 0.52, 1.82], [9.26, 2.86, 3.89], [8.34, 5.48, 5.5], [2.15, 1.78, 2.35], [8.36, 6.7, 1.88], [2.77, 2.01, 6.62], [6.28, 3.9, 2.65], [5.94, 0.67, 1.66], [2.08, 7.18, 8.98], [2.22, 0.54, 0.45], [9.28, 3.23, 1.5], [4.25, 3.98, 5.83], [2.29, 4.16, 1.35], [1.98, 4.19, 8.98], [5.72, 9.64, 4.26], [4.15, 6.26, 4.65], [5.41, 4.77, 9.56], [6.75, 8.91, 3.54], [4.79, 9.8, 2.09], [2.64, 9.39, 7.79], [2.81, 8.45, 1.43], [2.17, 4.9, 0.12], [7.28, 7.69, 3.99], [9.05, 5.43, 9.81]], "H": [[7.32, 4.07, 7.77], [4.5, 2.95, 0.2], [6.35, 1.57, 5.08], [9.21, 9.81, 0.2], [1.76, 4.49, 6.85], [3.82, 7.96, 3.49], [0.71, 6.54, 4.43], [4.68, 6.8, 5.41], [10.02, 0.43, 8.38], [0.32, 4.81, 3.72], [4.56, 2.22, 2.2], [1.03, 8.92, 2.53]], "Si": [[9.11, 4.0, 6.24], [8.73, 7.01, 8.71], [9.21, 8.95, 6.81], [5.22, 8.66, 8.67], [7.52, 9.76, 2.12], [7.75, 7.98, 0.68], [0.96, 6.61, 7.65], [0.76, 2.9, 5.06], [0.59, 7.62, 5.44], [6.19, 5.09, 7.92], [5.9, 1.4, 7.57], [1.28, 9.96, 6.63], [5.45, 7.45, 0.56], [8.3, 1.16, 6.74]]}}, "density": {"method": "It's an input.", "g_per_cm3": 2.27}, "pressure": {"method": "The static pressure at that density, in r²SCAN+rVV10 by our DFT code.", "known_error": "It was within 1.5 GPa of VASP's in 19 films. It depends on the quench, and isn't a prediction of a deposited film's stress.", "gpa": -0.4}, "thermal_conductivity": {"method": "Calculated by the harmonic theory of Allen and Feldman, in r²SCAN+rVV10 without spin, by our plane-wave PAW DFT code. That relaxed the cell's atoms again at its volume, to 0.003 eV/Å, and found its force constants by perturbation theory, at 500 eV and the k-point (¼, ¼, ¼). They were interpolated to 4×4×4 wavevectors. The long-ranged forces of the Born charges are left out in this cell, where the filled and empty levels at that k-point, which may be a defect's, lie within 0.5 eV, and the levels there are smeared by 0.05 eV. A mode's diffusivity sums its couplings to the others by the heat flux, and we gave that sum's delta function a Gaussian's standard deviation of 2.3 meV, which is four spacings of the lower half of the modes. The modes have Bose–Einstein statistics, and the structure is frozen at every temperature. Anharmonicity, the long free paths of sound waves, any electrons' heat and a film's interfaces are left out.", "known_error": "It failed its check, and can read far too low. For 17 films of silicon nitride, silicon and carbon at room temperature, it gave a median 0.7 of the measured value, and 0.4 to 1.0 for eight in ten. It told them apart no better than one constant does. Hydrogenated silicon came out at a third of the measured value, and a bulk diamond-like carbon at under a tenth. Three carbon films read 0.8 to 1.5 at room temperature, and 0.4 to 0.9 at 100 K.", "cautions": ["Some of these results are doubtful; see the notes after them."], "at_300_k_w_per_m_k": 1.17, "along_x_y_and_z_at_300_k_w_per_m_k": [0.627, 1.36, 1.52], "by_temperature_w_per_m_k": {"100 K": 0.407, "150 K": 0.659, "200 K": 0.868, "250 K": 1.04, "300 K": 1.17, "400 K": 1.36, "500 K": 1.48, "600 K": 1.55}, "notes_on_the_results": {"cautions": ["In this cell, halving or doubling the Gaussian changes the value at 100 K by 16%."]}}, "notes_on_the_results": {"remarks": ["1 of the 6 melts ended with crystallites or stacked layers, and is left out."]}, "run_times": ["r²SCAN+rVV10 relaxation, perturbation theory and Allen–Feldman sums in our DFT code (108 atoms): 507 s on 16 vCPUs (AMD EPYC)."]}